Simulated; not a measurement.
{"formula": "Ca2Pt6SiB", "space_group": "R-3m", "property": "optical response and colour of a metal", "method": {"name": "r²SCAN", "program": "dft", "known_error": "In our tests on 21 metals, its reflectance near 633 nm missed the measured one by 4 percentage points in the median, but by 19 to 28 in copper, TiN and AuAl₂, and in an earlier test by 38 in VN."}, "notes": ["The spectrum is that of independent particles, without local fields or spin–orbit coupling. The free electrons' damping isn't calculated, but taken as 0.1 eV. The transitions between bands are smeared by 0.1 eV, and their lifetimes, which would smooth peaks and dips, are left out.", "A reflectance is a flat surface's at normal incidence, and the colour is that of its mirror reflection in daylight. They and ε are means over polarisations. The film is free-standing and has that mean ε, and the sunlight is AM1.5G. The sphere is far smaller than the wavelength, and a value for a range is a mean over photon energy.", "The lowest plasmon is taken as the first energy at which ε₁ rises through zero with an ε₂ under 2, or under 5 if that zero is sharp."], "values": {"unscreened_plasma_energy_of_free_electrons_eV": 3.62, "least_unscreened_plasma_energy_over_polarisations_eV": 3.49, "polarisation_of_plasmon_and_onset": "none, as they are those of the mean ε", "lowest_plasmon_eV": null, "interband_onset_eV": null, "reflectance_percent": {"450 nm": 53, "550 nm": 55, "633 nm": 55, "650 nm": 55}, "permittivity_at_633_nm": {"ε1": -0.01, "ε2": 20}, "interband_ε2": {"0.5 eV": 42, "0.75 eV": 31, "1 eV": 27, "1.25 eV": 31, "1.5 eV": 29, "2 eV": 20, "3 eV": 11, "5 eV": 5.8}, "plasmonic_quality_−ε1/ε2_at_633_nm": 0.0, "colour_CIELAB": {"L*": 79, "a*": -1, "b*": 2, "C*": 2}, "sunlight_absorbed_by_an_opaque_piece_percent": 44, "daylight_through_a_10_nm_film_percent": 23, "width_of_hyperbolic_range_eV": 0.0, "absorption_of_a_small_sphere_in_water_um2_per_um3": {"400 to 700 nm": 17, "700 to 1350 nm": 5.0}, "mean_interband_ε2_from_800_to_2500_nm": 31}, "structure": {"cell": {"a": 5.69, "c": 18.435}, "sites": [["Ca", "6c", 0, 0, 0.2881], ["Pt", "18h", 0.1579, 0.8421, 0.1025], ["Si", "3a", 0, 0, 0], ["B", "3b", 0, 0, 0.5]], "relaxed_in": "r²SCAN", "starting_structure": "a calculated one from the Alexandria database"}, "ground_state": {"method": "r²SCAN", "program": "dft", "energy_above_hull_meV_per_atom": 45, "magnetic_order": "none"}, "notes_on_the_results": {"notes": ["The free electrons' plasma energy is 3.62 eV (3.5 across c and 3.9 along c). The mean ε₁ first rises through zero at 0.82 eV, but with an ε₂ of 31 that is too damped to count as a plasmon. The mean ε has no plasmon up to 24 eV.", "Up to 8 eV, the mean ε₂ of the transitions between bands has a local peak of 43 at 0.5 eV. It is already over 1 at 0.3 eV, the lowest energy that is looked at, so no onset is given.", "At 633 nm, by axis, ε is −4.3 + 21i across c and 8.6 + 18i along c. Depending on the polarisation, it reflects 59% across c and 47% along c, a contrast of 12 points.", "The absorption of a small sphere of it in water has no strong, clear peak between 0.5 and 5 eV, but rises to 69 μm² per μm³ by 5 eV. The sphere's plasmon needs ε₁ near −3.5 and a small ε₂.", "From 1.61 eV to 2.43 eV, ε₁ is negative for one polarisation and positive for another, and that is the widest of several such stretches. But to count as hyperbolic it has to be larger in size than ε₂ in both, and no such range is 0.05 eV wide. Within that stretch it comes nearest at 2.19 eV, where ε is −4.4 + 19i across c and 4.8 + 21i along c."]}, "run_times": {"this_property": ["r²SCAN single point with independent-particle optics (10 atoms, 432 k-points, 161 bands, k·p interpolation between the k-points): 2.1 min on 4 vCPUs (AMD EPYC)."]}}